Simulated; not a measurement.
{"formula": "Cs3RbNa2Bi2", "space_group": "P3m1", "property": "Bader charges", "method": {"name": "r²SCAN+rVV10, with Bader's analysis of the density", "program": "our DFT code", "known_error": "In our tests on over 100 crystals, our DFT code's and VASP's mean charges of an element differed by 0.01 e in the median, and by about 0.3 e at most, in perchlorates, where our DFT code's match a calculation with all the electrons."}, "notes": ["A Bader charge is not an oxidation state: in a salt it's usually smaller, and in an alloy it also counts how the atoms share the space.", "Our own script averages the atoms' charges, and gives any maximum of the density on a bond between two like atoms of a non-metal or metalloid to those atoms.", "The values leave out spin–orbit coupling.", "The remaining notes are on the crystal's structure and ground state.", "Without spin–orbit coupling, the gap in r²SCAN+rVV10 of a compound of Pb, Bi or Po can be far wider than the real one, as it is in PbTe and Bi₂Te₃.", "With spin–orbit coupling a gap in r²SCAN+rVV10 is usually too narrow, so it needn't be nearer the real one than the gap without."], "structure": {"cell": {"a": 5.843, "c": 12.327}, "sites": [["Cs", "1a", 0, 0, 0], ["Cs", "1a", 0, 0, 0.3302], ["Cs", "1b", "1/3", "2/3", 0.5036], ["Rb", "1b", "1/3", "2/3", 0.83], ["Na", "1c", "2/3", "1/3", 0.1626], ["Na", "1c", "2/3", "1/3", 0.6757], ["Bi", "1a", 0, 0, 0.6718], ["Bi", "1b", "1/3", "2/3", 0.1631]], "relaxed_in": "r²SCAN+rVV10", "starting_structure": "a calculated one from the Open Quantum Materials Database"}, "values": {"mean_charges_e": {"Cs": 0.61, "Rb": 0.68, "Na": 0.74, "Bi": -1.99}, "mean_basin_volumes_Å3": {"Cs": 44.6, "Rb": 34.4, "Na": 15.1, "Bi": 79.3}}, "ground_state": {"method": "r²SCAN+rVV10", "program": "our DFT code", "energy_above_hull_meV_per_atom": 5, "magnetic_order": "none"}, "notes_on_the_results": {"notes": ["The basins leave out 2% of the cell, where the density is under 0.001 electrons per bohr³."]}, "run_times": {"this_property": ["Our DFT code, r²SCAN+rVV10 single point with Bader charges (8 atoms, 144 k-points): 40 s on 4 vCPUs (Intel Xeon)."]}}